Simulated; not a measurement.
{"formula": "La2AuScTe5", "space_group": "Cmc2_1", "property": "point defect", "of": {"defect": "La vacancy", "site": ["La", "4a", 0, 0.1242, 0.3813]}, "method": {"name": "HSE06 supercell at one k-point, with the atoms held where r²SCAN+rVV10 left them after a search in PBEsol, and corrected for its size", "program": "VASP 6.6.1, with our DFT code for the band gap and the permittivities, and pydefect 0.10.1 for the correction"}, "notes": ["The remaining notes are on the crystal's structure and ground state.", "The ground state's band edges weren't searched for again with spin–orbit coupling, so its gap with that may be too wide. The ground state's two gaps alone don't show whether spin–orbit coupling has inverted the bands.", "Without spin–orbit coupling, a narrow gap in r²SCAN+rVV10 of a compound of Sb, Te, Hg or Tl can be too wide as well as too narrow."], "caution": "Some of these results are doubtful; see the notes after them.", "structure": {"cell": {"a": 4.347, "b": 18.966, "c": 12.997}, "sites": [["La", "4a", 0, 0.115, 0], ["La", "4a", 0, 0.1242, 0.3813], ["Au", "4a", 0, 0.4252, 0.2371], ["Sc", "4a", 0, 0.1871, 0.6803], ["Te", "4a", 0, 0.042, 0.6249], ["Te", "4a", 0, 0.2898, 0.0283], ["Te", "4a", 0, 0.3007, 0.343], ["Te", "4a", 0, 0.3484, 0.6885], ["Te", "4a", 0, 0.499, 0.9164]], "relaxed_in": "r²SCAN+rVV10", "starting_structure": "a calculated one from the Alexandria database"}, "values": {"host_band_gap_eV": 0.45, "stable_charges": null, "transition_levels": [{"charges": "0/-1", "above_valence_band_eV": null, "below_conduction_band_eV": null}, {"charges": "-1/-2", "above_valence_band_eV": null, "below_conduction_band_eV": null}, {"charges": "-2/-3", "above_valence_band_eV": null, "below_conduction_band_eV": null}]}, "ground_state": {"method": "r²SCAN+rVV10", "program": "our DFT code", "energy_above_hull_meV_per_atom": 37, "magnetic_order": "none"}, "notes_on_the_results": {"notes": ["Charges from +1 to −3 were calculated, in a supercell of 54 atoms whose images lie 11.5 Å apart. There, at one mean-value k-point, away from Γ, VASP relaxed 46 defect structures with PBEsol, and then, with r²SCAN+rVV10, the best at each charge that the defect held. A relaxation stops, often at its first step in the second functional, once it is predicted to gain under 4 meV more in the first or 8 meV in the second, and that gain is counted. One that runs out of steps may have up to 50 meV left. The size correction (after Kumagai and Oba) uses a static permittivity taken as 21 to 22 by axis. In our DFT code's perturbation theory with r²SCAN a polar vibration is too near zero in frequency to fix the permittivity, and that vibration is taken as real and very soft. That functional gives this crystal a direct gap of only 0.16 eV, so the permittivity is a rough one, from a coarse k-mesh that avoids the points of high symmetry. Of two sites it is on the one that is lowest at a charge of −3, by 0.00 eV in PBEsol. Its other charges were started only there, and on another site its levels may differ.", "VASP then ran HSE06 on two of the defect's structures and on the perfect cell, with the atoms held. Those are the states that were stable in r²SCAN or might become so, and the hybrid hasn't tested any other charge. The valence-band top is the perfect cell's highest level, moved by r²SCAN's step from its k-point to the true top, and the gap of 0.4 eV is HSE06's by our DFT code. These values leave out spin–orbit coupling, which hardly changes the ground state's gap.", "A carrier is widely spread in the hybrid. In so small a cell its exchange with itself and the size correction then make its level too deep, so that isn't settled. In our tests such acceptors came out 0.15 to 0.35 eV deeper than measured.", "As the Fermi level rises through the gap, the defect's charge seems to go from 0 to −1, then −2, then −3. (0/−1) isn't settled: at a charge of 0, a further hole may well be held like the one before it, but this method can't show by how much. (−1/−2) isn't settled: at a charge of −1, a further hole may well be held like the one before it, but this method can't show by how much. (−2/−3) isn't settled, and came out 0.13 eV above the valence-band top and 0.32 eV below the conduction-band bottom. It isn't known whether the defect can turn positive.", "Counting from the valence-band top, the study from r²SCAN+rVV10's energies, in the same gap, has (0/−1) shallow, under 0.01 eV from the valence-band top by a hydrogen-like model; (−1/−2) shallow, about 0.033 eV from the valence-band top by a hydrogen-like model; (−2/−3) shallow, about 0.074 eV from the valence-band top by a hydrogen-like model.", "At a charge of −3, its 8 nearest Te (at first 3.22 to 3.53 Å away) move by under 0.05 Å on average. At a charge of −2, with one unpaired electron, its 8 nearest Te (at first 3.22 to 3.53 Å away) move by up to 0.2 Å outwards and 0.1 Å inwards.", "At a charge of −2 a carrier has a wide orbital, which in so small a cell gains up to 0.08 eV too much by exchange with itself, so it may be bound that much less.", "At a charge of −1 or above, the vacancy's holes can bond the anions around it in many ways. So further starting structures brought those anions together, or moved one towards the empty site. The most promising new structures, if any, were also relaxed in r²SCAN+rVV10, and count where it finds them clearly lower. A still lower one isn't ruled out. Much of the conduction-band bottom lies on La, whose 4f levels r²SCAN+rVV10 misplaces, so the defect's levels are less sure than usual."], "on_the_method": {"known_error": "This sort of defect wasn't checked systematically, but donors' levels deeper than 0.1 eV were 0.3 eV from measured ones on average, and anion vacancies' 0.5 eV."}}, "run_times": {"this_property": ["Our DFT code, r²SCAN single point, 2 runs (18 atoms): 29 s (20 k-points) and 60 s (80 k-points) on 4 vCPUs (AMD EPYC).", "Our DFT code, r²SCAN single point with band energies, 2 runs (18 atoms, 80 k-points): 11 s (bands at 4 k-points) and 44 s (bands at 69 k-points) on 16 vCPUs (AMD EPYC).", "Our DFT code, r²SCAN single point with band energies (18 atoms, 60 k-points, bands at 4 k-points): 58 s on 4 vCPUs (Intel Xeon).", "Our DFT code, HSE06 single point (18 atoms, 48 k-points): 9.2 min on 32 vCPUs (Intel Xeon).", "Our DFT code, HSE06 single point with band energies (18 atoms, 48 k-points, bands at 4 k-points): 20 min on 32 vCPUs (Intel Xeon).", "Our DFT code, r²SCAN DFPT permittivity and Born charges with their ground state (18 atoms, 20 k-points): 5.5 min on 16 vCPUs (AMD EPYC).", "Our DFT code, r²SCAN DFPT Γ-point phonons with their ground state (18 atoms, 20 k-points): 52 min on 16 vCPUs (AMD EPYC).", "pydefect, finite-size charge corrections, 51 runs: 1 to 4 s each on 4 vCPUs, summing to 63 s.", "Its runs, timed or not, include those on the perfect crystal, and the semilocal search for the defect's structures."]}}